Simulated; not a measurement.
{"material": "amorphous SiO₂/largely crystalline HfO₂ with an oxide layer of 75% Ti and 25% W", "family": "dipole layers between amorphous silica and largely crystalline hafnia", "design": {"dopant": "W", "codopant": "Ti", "share": 75}, "added_cations_1e14_per_cm2": {"Ti": 5.44, "W": 1.81}, "method": "Learned potentials made this structure. NEP89 quenched the two films, and PET-MAD relaxed them, and then, with every mass set to 25 u, melted the middle of the stack at 5000 K, held it at 3200 K for 4.5 ps, cooled it to 1400 K in 9 ps and then to 100 K, and relaxed it. r²SCAN at 500 eV (PAW, Γ point, dipole correction) then relaxed it for up to 12 steps, towards 0.12 eV/Å. Atoms tagged 0 stayed where the potentials put them, and those tagged 2 moved as one body. The undoped stacks' and crystalline oxides' values were calculated beforehand in the DFT code, with the same PAW files. A threshold shift is the vacuum step of a blank, which is the same stack with a layer of HfO₂, less this stack's.", "check_against_measurements": "This method missed its check: for six elements, differences between mean shifts were 0.32 V off, where 0.25 was allowed and predicting no change gives 0.44. That supports a large change's direction, and not its size. The other quantities are unchecked. Measured with Ti alone, in other stacks: about +0.25 V for 1 nm of its oxide (Maeng et al., Applied Physics Letters 96, 082905, 2010). No measured shift was compared for W.", "limits": "There is no silicon channel, gate metal or fixed charge, and the layer was put at the interface by hand. The potentials have no explicit long-range electrostatics. PET-MAD's energies favour large dipoles more than r²SCAN's do, so it probably exaggerates differences between layers. The slab's free faces can set its gap. The melt's height is fixed by an assumed volume for each oxide, which the added thickness mostly repeats.", "note": "This is one small glass. Its step scatters from glass to glass by 0.6 to 1.2 V, depending on the layer, so only the mean of many is a prediction. A state's shares are as the DFT code divides it among the atoms, and another division would give other shares.", "zero_of_the_shifts": "The blank only adds HfO₂ to HfO₂, which should shift nothing, yet its vacuum step lies 0.26 ± 0.05 V from that of the stack with no layer, for an unknown cause. So the zero of these shifts is unsure by about that much, and those from the blank were mostly more negative than the measured ones. This layer's mean shift is negative from the blank and positive from the stack with no layer, so the calculation doesn't show which way it moves a threshold.", "threshold_shift_of_all_cells_V": {"mean": -0.244, "standard_error": 0.078, "cells": 125, "mean_from_the_stack_with_no_layer": 0.011}, "r2SCAN": {"vacuum_step_hafnia_less_silica_eV": -1.024, "slab_gap_eV": 2.933, "highest_filled_state_shares": {"O": 0.94, "Si": 0.0, "Hf": 0.05, "Ti": 0.0, "W": 0.0}, "lowest_empty_state_shares": {"O": 0.35, "Si": 0.01, "Hf": 0.02, "Ti": 0.13, "W": 0.5}, "threshold_shift_V": 0.228, "largest_force_left_eV_per_angstrom": 0.118, "dopants": {"Ti": {"effective_coordination_number": 4.34, "oxygen_bond_angstrom": 1.853, "share_of_its_oxygens_on_Si": 0.14, "share_of_its_oxygens_on_Hf": 0.64}, "W": {"effective_coordination_number": 4.02, "oxygen_bond_angstrom": 1.805, "share_of_its_oxygens_on_Si": 0.33, "share_of_its_oxygens_on_Hf": 0.33}}, "Si_O_Si_bridges": 44, "oxygens_on_one_Si": 8, "O_O_bonds": 0}, "structure_from_the_learned_potentials": {"cell_angstrom": [10.5, 10.5, 29.0], "elements": "O Si O O Si O O O Si O O O Si Si O O Si O O Si Si Si O O O O O O O Si Si O O Si O Si Si O Si O O O O O O O Si O O Si O Si O Si O Si O O O Si O O O Si O O Si Si O O O O O O Hf O O Hf O Hf O Hf O O Hf O O O O O O Hf O O Hf Hf O O Hf O Hf O O O O O O Hf Hf Hf O Hf O Hf Hf O Hf O O O O Hf O O O Hf Hf O O Hf O O O Hf O O Hf O O O Hf O O O Ti O O W W Ti O Ti O O O O O O Ti O O O O O O O O O Ti Ti", "tags": "11101001111001111000000001101101110011010000100011111010011010010000101122212222121121212211212111112211211111222112112211221221122212111222122111111111111111111111111111", "positions_angstrom": [[9.494, 9.25, 13.654], [10.457, 0.031, 14.076], [6.006, 6.222, 8.945], [5.727, 4.44, 7.186], [3.02, 7.886, 10.942], [9.86, 3.636, 5.786], [4.069, 10.345, 7.524], [7.987, 7.366, 10.49], [1.112, 1.623, 11.679], [6.885, 3.89, 9.58], [3.899, 4.017, 13.178], [3.89, 1.062, 5.182], [5.192, 7.603, 5.97], [6.522, 0.541, 10.46], [0.784, 5.048, 9.985], [3.235, 5.714, 8.983], [1.647, 6.135, 9.144], [2.062, 2.992, 5.535], [9.553, 6.292, 5.944], [6.739, 4.906, 8.343], [4.602, 10.347, 5.979], [10.162, 10.208, 6.412], [0.714, 2.523, 7.722], [4.682, 3.587, 5.098], [3.867, 2.398, 7.441], [2.696, 7.796, 16.065], [2.655, 1.289, 12.105], [0.279, 1.008, 5.614], [8.904, 2.279, 8.969], [8.21, 8.569, 9.376], [3.622, 2.554, 5.821], [1.706, 7.505, 10.043], [5.215, 0.248, 11.435], [7.36, 7.07, 11.986], [6.201, 0.14, 6.147], [4.479, 6.776, 8.814], [9.532, 5.568, 13.829], [0.579, 1.327, 10.161], [4.22, 1.172, 8.466], [3.278, 0.948, 9.735], [7.399, 4.626, 5.21], [4.439, 8.884, 5.272], [8.222, 4.952, 7.657], [5.248, 6.187, 5.175], [5.769, 1.091, 9.077], [1.017, 6.368, 7.651], [5.783, 4.693, 5.593], [9.318, 7.638, 8.28], [0.074, 5.384, 12.597], [0.123, 4.411, 11.324], [2.912, 9.385, 11.483], [3.605, 0.325, 11.217], [0.145, 0.836, 12.696], [8.778, 4.847, 6.11], [7.638, 9.8, 10.48], [7.301, 9.563, 6.65], [8.658, 9.953, 5.871], [1.043, 3.211, 11.868], [3.259, 6.771, 12.082], [10.303, 7.266, 7.035], [7.365, 1.812, 11.052], [10.142, 0.188, 7.966], [4.367, 7.405, 7.34], [8.072, 2.974, 10.179], [7.586, 9.566, 8.252], [0.325, 8.695, 6.381], [10.347, 1.604, 8.733], [0.586, 2.57, 6.106], [9.11, 3.892, 11.019], [6.732, 8.081, 6.247], [9.706, 0.929, 15.223], [4.33, 7.899, 9.956], [8.717, 9.559, 21.888], [5.218, 6.836, 22.087], [1.719, 8.31, 23.473], [8.697, 4.299, 14.371], [3.46, 1.915, 23.896], [10.465, 0.474, 22.367], [5.211, 4.307, 21.89], [10.465, 5.723, 22.374], [6.974, 2.081, 16.381], [5.22, 8.31, 23.477], [5.207, 1.683, 18.501], [0.822, 10.218, 17.267], [6.966, 0.472, 22.374], [3.328, 2.918, 20.3], [6.964, 1.912, 23.902], [4.78, 6.29, 14.517], [10.468, 9.606, 23.84], [1.716, 6.836, 22.085], [0.839, 8.682, 19.34], [7.934, 8.935, 19.965], [1.715, 1.586, 22.081], [0.041, 3.748, 16.414], [8.712, 3.059, 23.478], [1.794, 6.876, 19.296], [3.614, 7.949, 19.182], [4.069, 9.882, 15.02], [7.872, 0.208, 16.761], [7.454, 3.085, 19.824], [1.712, 3.058, 23.474], [6.971, 9.606, 23.85], [6.116, 8.249, 19.707], [9.108, 1.876, 17.56], [3.468, 7.166, 23.896], [2.287, 4.885, 15.364], [5.21, 4.293, 18.644], [5.247, 2.905, 20.093], [0.586, 1.744, 16.646], [8.403, 3.622, 16.247], [10.464, 1.911, 23.898], [3.466, 5.723, 22.372], [8.717, 6.837, 22.086], [1.691, 0.046, 19.259], [1.613, 3.72, 19.749], [8.715, 1.589, 22.084], [8.836, 1.606, 19.609], [1.531, 1.995, 18.451], [3.47, 9.608, 23.848], [10.469, 7.164, 23.901], [1.814, 5.017, 18.208], [8.716, 4.846, 19.681], [5.223, 9.557, 21.892], [5.216, 1.585, 22.088], [6.95, 5.769, 20.271], [8.719, 8.31, 23.474], [6.965, 5.722, 22.375], [0.166, 5.716, 20.221], [8.562, 4.856, 17.756], [3.465, 0.472, 22.371], [6.956, 4.354, 23.851], [1.722, 9.557, 21.887], [10.5, 0.609, 20.299], [5.212, 3.06, 23.476], [6.46, 4.486, 16.189], [8.841, 10.102, 18.567], [4.828, 9.747, 18.96], [8.706, 4.309, 21.893], [6.97, 7.162, 23.902], [1.712, 4.307, 21.891], [5.116, 6.4, 19.405], [10.458, 4.354, 23.847], [3.461, 4.357, 23.848], [5.278, 6.736, 17.471], [5.9, 6.181, 15.937], [0.639, 7.048, 17.482], [7.135, 0.377, 20.283], [2.673, 9.503, 15.928], [7.926, 8.637, 14.414], [4.51, 5.693, 12.869], [10.085, 3.232, 19.82], [3.021, 3.377, 14.72], [6.317, 9.935, 17.607], [6.918, 8.427, 12.837], [7.312, 7.218, 15.387], [10.307, 6.187, 15.104], [8.898, 7.573, 18.885], [3.327, 5.707, 20.257], [0.922, 5.4, 16.404], [3.485, 0.197, 20.203], [7.081, 10.089, 14.868], [3.272, 10.093, 17.661], [8.521, 6.677, 13.102], [6.145, 6.018, 11.984], [8.96, 8.946, 16.221], [1.309, 9.858, 14.645], [1.826, 2.061, 15.113], [4.189, 2.921, 16.01], [5.493, 2.974, 17.183], [10.048, 8.503, 17.786]]}, "structure_after_r2SCAN": {"cell_angstrom": [10.5, 10.5, 29.0], "elements": "O Si O O Si O O O Si O O O Si Si O O Si O O Si Si Si O O O O O O O Si Si O O Si O Si Si O Si O O O O O O O Si O O Si O Si O Si O Si O O O Si O O O Si O O Si Si O O O O O O Hf O O Hf O Hf O Hf O O Hf O O O O O O Hf O O Hf Hf O O Hf O Hf O O O O O O Hf Hf Hf O Hf O Hf Hf O Hf O O O O Hf O O O Hf Hf O O Hf O O O Hf O O Hf O O O Hf O O O Ti O O W W Ti O Ti O O O O O O Ti O O O O O O O O O Ti Ti", "tags": "11101001111001111000000001101101110011010000100011111010011010010000101122212222121121212211212111112211211111222112112211221221122212111222122111111111111111111111111111", "positions_angstrom": [[9.308, 9.662, 13.529], [10.308, 0.392, 14.021], [5.996, 6.213, 8.946], [5.727, 4.44, 7.186], [2.999, 7.984, 10.874], [9.86, 3.636, 5.786], [4.069, 10.345, 7.524], [7.924, 7.427, 10.449], [1.147, 1.799, 11.639], [6.903, 3.905, 9.584], [3.884, 4.221, 13.161], [3.89, 1.062, 5.182], [5.192, 7.603, 5.97], [6.529, 0.579, 10.456], [0.715, 5.182, 9.96], [3.221, 5.741, 9.011], [1.643, 6.206, 9.137], [2.062, 2.992, 5.535], [9.553, 6.292, 5.944], [6.739, 4.906, 8.343], [4.602, 10.347, 5.979], [10.162, 10.208, 6.412], [0.714, 2.523, 7.722], [4.682, 3.587, 5.098], [3.867, 2.398, 7.441], [2.752, 8.346, 16.022], [2.655, 1.38, 12.094], [0.279, 1.008, 5.614], [8.896, 2.264, 8.975], [8.235, 8.602, 9.36], [3.622, 2.554, 5.821], [1.706, 7.628, 9.942], [5.213, 0.303, 11.426], [7.282, 7.273, 11.952], [6.201, 0.14, 6.147], [4.479, 6.776, 8.814], [9.47, 5.886, 13.725], [0.615, 1.407, 10.145], [4.22, 1.172, 8.466], [3.276, 0.988, 9.729], [7.399, 4.626, 5.21], [4.439, 8.884, 5.272], [8.222, 4.952, 7.657], [5.248, 6.187, 5.175], [5.773, 1.102, 9.064], [1.017, 6.368, 7.651], [5.783, 4.693, 5.593], [9.318, 7.638, 8.28], [0.017, 5.53, 12.543], [0.109, 4.522, 11.304], [2.905, 9.463, 11.459], [3.602, 0.401, 11.222], [0.075, 1.177, 12.652], [8.778, 4.847, 6.11], [7.674, 9.867, 10.462], [7.301, 9.563, 6.65], [8.658, 9.953, 5.871], [1.154, 3.396, 11.78], [3.151, 6.852, 12.007], [10.303, 7.266, 7.035], [7.351, 1.853, 11.068], [10.142, 0.188, 7.966], [4.367, 7.405, 7.34], [8.087, 2.988, 10.187], [7.586, 9.566, 8.252], [0.325, 8.695, 6.381], [10.347, 1.604, 8.733], [0.586, 2.57, 6.106], [9.139, 3.89, 11.021], [6.732, 8.081, 6.247], [9.565, 1.333, 15.134], [4.334, 7.939, 9.925], [8.577, 10.169, 21.736], [5.077, 7.446, 21.935], [1.578, 8.92, 23.321], [8.579, 4.665, 14.28], [3.319, 2.525, 23.745], [10.324, 1.084, 22.215], [5.07, 4.917, 21.739], [10.324, 6.333, 22.222], [6.82, 2.576, 16.27], [5.079, 8.92, 23.326], [5.09, 2.229, 18.448], [0.711, 10.731, 17.144], [6.825, 1.082, 22.222], [3.18, 3.49, 20.183], [6.823, 2.522, 23.75], [4.623, 6.649, 14.441], [10.327, 10.216, 23.688], [1.575, 7.446, 21.933], [0.704, 9.212, 19.2], [7.828, 9.498, 19.824], [1.574, 2.196, 21.929], [-0.077, 4.227, 16.282], [8.571, 3.669, 23.326], [1.672, 7.44, 19.126], [3.499, 8.539, 19.062], [3.868, 10.543, 14.887], [7.724, 0.712, 16.601], [7.32, 3.673, 19.649], [1.572, 3.668, 23.322], [6.83, 10.216, 23.698], [6.007, 8.841, 19.576], [8.968, 2.408, 17.415], [3.327, 7.776, 23.745], [2.16, 5.314, 15.21], [5.06, 4.856, 18.514], [5.097, 3.521, 19.982], [0.439, 2.233, 16.548], [8.267, 4.121, 16.172], [10.324, 2.521, 23.746], [3.325, 6.333, 22.22], [8.576, 7.446, 21.934], [1.552, 0.584, 19.148], [1.471, 4.279, 19.619], [8.574, 2.199, 21.933], [8.691, 2.185, 19.464], [1.379, 2.533, 18.336], [3.329, 10.218, 23.696], [10.328, 7.774, 23.749], [1.69, 5.55, 18.063], [8.59, 5.44, 19.534], [5.082, 10.167, 21.74], [5.075, 2.195, 21.936], [6.821, 6.359, 20.121], [8.578, 8.92, 23.323], [6.824, 6.332, 22.223], [0.053, 6.302, 20.062], [8.493, 5.426, 17.612], [3.324, 1.082, 22.219], [6.815, 4.964, 23.7], [1.581, 10.167, 21.735], [10.343, 1.164, 20.15], [5.071, 3.67, 23.324], [6.333, 4.975, 16.133], [8.709, 10.631, 18.394], [4.705, 10.353, 18.862], [8.566, 4.919, 21.742], [6.829, 7.772, 23.75], [1.572, 4.917, 21.739], [4.991, 7.004, 19.283], [10.317, 4.964, 23.696], [3.32, 4.967, 23.697], [5.183, 7.32, 17.361], [5.752, 6.656, 15.852], [0.536, 7.595, 17.294], [7.018, 0.943, 20.128], [2.548, 10.039, 15.848], [7.757, 9.056, 14.303], [4.454, 5.899, 12.843], [9.942, 3.802, 19.692], [2.875, 3.758, 14.656], [6.166, 10.495, 17.46], [6.799, 8.659, 12.736], [7.203, 7.604, 15.268], [10.215, 6.6, 14.962], [8.773, 8.104, 18.758], [3.189, 6.284, 20.103], [0.816, 5.862, 16.282], [3.333, 0.787, 20.08], [6.889, 10.502, 14.725], [3.148, 10.688, 17.562], [8.502, 6.989, 12.996], [6.097, 6.193, 11.993], [8.794, 9.389, 16.084], [1.119, 10.154, 14.585], [1.7, 2.418, 15.018], [3.992, 3.388, 16.007], [5.36, 3.48, 17.096], [9.908, 9.011, 17.629]]}, "run_times": ["melt and quench of 2 cells with the learned potential PET-MAD, 64 runs (170 atoms): 3,708 to 6,446 s each on 4 vCPUs (AMD EPYC).", "r²SCAN relaxation, 128 runs (170 atoms): 111 to 1,023 s each on 16 vCPUs (AMD EPYC, Intel Xeon).", "HSE06 single point, 4 runs (170 atoms): 633 to 946 s each on 16 vCPUs (AMD EPYC, Intel Xeon)."]}